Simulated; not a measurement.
{"formula": "Sr3PN", "space_group": "Pm-3m", "property": "electronic permittivity and Born charges", "method": {"name": "HSE06 perturbation theory, with the ions held, on the structure from r²SCAN+rVV10", "program": "dft", "known_error": "In our tests of HSE06 on 19 crystals without moments, the electronic permittivity was typically 2% from the measured one, and at worst 35% too low."}, "notes": ["The indices and the reflectance, at normal incidence, hold well below the gap and above the vibrations, and the polarisability is by Clausius and Mossotti's relation.", "Tensors have x along a and y in the plane of a and b, and a Born tensor is that of the atom at its site's listed position, with a row for each direction of the field.", "The structure's stability wasn't tested in HSE06."], "caution": "Some of these results are doubtful; see the notes after them.", "structure": {"cell": {"a": 5.03}, "sites": [["Sr", "3c", 0, 0.5, 0.5], ["P", "1a", 0, 0, 0], ["N", "1b", 0.5, 0.5, 0.5]], "relaxed_in": "r²SCAN+rVV10", "starting_structure": "a calculated one from the Materials Project"}, "values": {"electronic_permittivity": 6.99, "refractive_index": 2.64, "principal_refractive_indices": [2.644, 2.644, 2.644], "birefringence": 0.0, "reflectance_below_the_gap": 0.204, "electronic_polarisability_Å3_per_formula_unit": 20.2, "electronic_permittivity_tensor": [[6.99, 0, 0], [0, 6.99, 0], [0, 0, 6.99]], "born_charges_e": [{"site": "Sr", "mean": 2.52, "tensor": [[2.6, 0, 0], [0, 2.48, 0], [0, 0, 2.48]]}, {"site": "P", "mean": -3.33}, {"site": "N", "mean": -4.22}]}, "ground_state": {"method": "r²SCAN+rVV10", "program": "dft", "energy_above_hull_meV_per_atom": 61, "magnetic_order": "none"}, "notes_on_the_results": {"notes": ["Where the gap without exact exchange is narrow or closed, as it is here, HSE06's electronic permittivity can be far off.", "The remaining notes are on the crystal's structure and ground state.", "The crystal lies 61 meV per atom above another structure of this formula, one from our own calculations in space group Pnma.", "At its size, the gap in r²SCAN+rVV10 is typically 20 to 40% too narrow, by our tests, and can be under half the real one."]}, "run_times": {"this_property": ["HSE06 single point (5 atoms, 54 k-points): 10 s on 16 vCPUs (Intel Xeon).", "HSE06 DFPT permittivity and Born charges with their ground state (5 atoms, 54 k-points, 288-point k-mesh for the field's response in a reduced basis, 1,600-point k-mesh for the sum of the electric susceptibility, 3×3×3 k-mesh for the exact exchange in that response): 3.4 min on 16 vCPUs (Intel Xeon).", "Together these used 56 vCPU-minutes."]}}